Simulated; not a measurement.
{"formula": "CaAuZn4", "space_group": "Cmcm", "property": "electric field gradients and quadrupole couplings", "method": {"name": "r²SCAN", "program": "dft", "known_error": "These runs use's own PAW data, which differ from the ground state's."}, "notes": ["The gradients are for atoms at rest. Vzz is the tensor's principal value of largest size. A coupling is the size of eQVzz/h, for the isotope's tabulated quadrupole moment Q (Stone, IAEA, INDC(NDS)-0833, 2021). A site's number counts its element's sites in the structure's order.", "Spin–orbit coupling is left out, which can move the gradients at and beside Au. In our tests it moved some heavy elements' by next to nothing, and Bi's in Bi₂Se₃ by over half."], "caution": "Some of these results are doubtful; see the notes after them.", "values": {"sites": {"Ca": {"Vzz_1e21_V_per_m2": 1.96, "asymmetry": 0.72, "isotope": "43Ca", "quadrupole_coupling_size_MHz": 1.93, "highest_NQR_line_MHz": 0.391}, "Au": {"Vzz_1e21_V_per_m2": -12.7, "asymmetry": 0.84, "Vzz_axis": "along b (towards a neighbouring Zn)", "isotope": "197Au", "quadrupole_coupling_size_MHz": 168, "highest_NQR_line_MHz": 93.2}, "Zn1": {"Vzz_1e21_V_per_m2": -3.93, "asymmetry": 0.81, "isotope": "67Zn", "quadrupole_coupling_size_MHz": 11.6, "highest_NQR_line_MHz": 3.16}, "Zn2": {"Vzz_1e21_V_per_m2": -2.66, "asymmetry": 0.43, "isotope": "67Zn", "quadrupole_coupling_size_MHz": 7.84, "highest_NQR_line_MHz": 2.27}, "Zn3": {"Vzz_1e21_V_per_m2": -2.19, "asymmetry": 0.66, "isotope": "67Zn", "quadrupole_coupling_size_MHz": 6.45, "highest_NQR_line_MHz": 1.8}}}, "structure": {"cell": {"a": 4.228, "b": 15.743, "c": 6.615}, "sites": [["Ca", "4c", 0, 0.3769, 0.25], ["Au", "4c", 0, 0.7331, 0.25], ["Zn", "4a", 0, 0, 0], ["Zn", "4c", 0, 0.5674, 0.25], ["Zn", "8f", 0, 0.1648, 0.0598]], "relaxed_in": "r²SCAN", "starting_structure": "a calculated one from the Alexandria database"}, "ground_state": {"method": "r²SCAN", "program": "dft", "energy_above_hull_meV_per_atom": 122, "magnetic_order": "none"}, "notes_on_the_results": {"notes": ["At Au, a coarser mesh of k-points changes the gradient by 6%.", "By Löwdin's projections in the DFT code, Au's d orbitals hold 9.75 electrons, and dxy + dx²−y² − (dxz + dyz)/2 − dz² is +0.02, with z along the axis of Vzz. These counts move charge from anions to cations, so they compare only between sites with like neighbours, and to about 0.03 electron. A positive imbalance makes Vzz more positive, but uneven p orbitals, which aren't counted, often outweigh it.", "The gradient at Au is less sure than the known error says. Those of linear gold(I) were 11 to 38% too small, and those of square-planar gold(III) up to 1.9 mm/s off, most of all where the measured one is near zero.", "At Ca, Zn1, Zn2 and Zn3, a coarser mesh of k-points may change the gradient by up to a quarter, or by 0.04 × 10²¹ V/m² where it is small.", "Where the asymmetry is near 1, Vzz's sign and axis say little."]}, "run_times": {"this_property": ["r²SCAN single point with electric field gradients (12 atoms, 800 k-points): 51 s on 4 vCPUs (Intel Xeon).", "r²SCAN single point with electric field gradients on a coarser k-mesh as a check (12 atoms, 384 k-points): 50 s on 4 vCPUs (Intel Xeon).", "r²SCAN single point (12 atoms, 384 k-points): 41 s on 4 vCPUs (Intel Xeon).", "Together these used 9.5 vCPU-minutes."]}}